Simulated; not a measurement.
{"formula": "BaAu2SnSeS3", "space_group": "P1", "property": "refractive index and optical absorption", "method": {"name": "r²SCAN+rVV10 by independent particles, moved to HSE06's gap, without excitons, local fields, phonons or spin–orbit coupling", "program": "dft", "known_error": "In our tests on 54 crystals with direct gaps over 1.2 eV, it missed the refractive index measured below the gap by 3% on average, while Abbe numbers were about a quarter too high, and absorption near the edge was often only half the measured."}, "notes": ["If p, d or f levels of Au form a band edge, spin–orbit coupling mixes them, which can brighten a weak or forbidden transition, though not one that parity forbids.", "The onsets share the error of HSE06's gap. In our tests on 150 semiconductors to which it gave 1 to 4 eV, HSE06 missed the measured gap by 0.3 eV on average, and was up to about 1 eV too narrow in ionic ones.", "Coordinates of k are in the reciprocal axes of the conventional cell."], "caution": "Some of these results are doubtful; see the notes after them.", "structure": {"cell": {"a": 6.552, "b": 6.53, "c": 6.57, "alpha": 119.42, "beta": 102.71, "gamma": 105.9}, "sites": [["Ba", "1a", 0, 0, 0], ["Au", "1a", 0.3228, 0.504, 0.8239], ["Au", "1a", 0.6934, 0.4989, 0.1655], ["Sn", "1a", 0.5023, 0.0072, 0.497], ["Se", "1a", 0.5038, 0.6004, 0.4594], ["S", "1a", 0.1531, 0.0456, 0.5383], ["S", "1a", 0.496, 0.9617, 0.1053], ["S", "1a", 0.8568, 0.3851, 0.8709]], "relaxed_in": "r²SCAN+rVV10", "starting_structure": "a calculated one from the Open Quantum Materials Database"}, "values": {"refractive_index_at_long_wavelengths": 2.6, "electronic_permittivity": 6.76, "refractive_index_at_589_nm": 2.87, "refractive_index_at_589_nm_by_polarisation": {"at 51° from c": 2.71, "at 40° from b": 2.91, "at 45° from a": 2.97}, "birefringence_at_long_wavelengths": 0.213, "birefringence_at_589_nm": 0.265, "abbe_number": null, "onset_of_direct_absorption_at_1_per_μm_eV": 2.51, "onset_above_band_gap_eV": 1.04, "onset_of_direct_absorption_at_10_per_μm_eV": 2.72, "direct_absorption_at_589_nm_per_μm": 0.2, "efficiency_of_an_ideal_solar_cell_0.5_μm_thick_by_direct_absorption_percent": 9.3}, "ground_state": {"method": "r²SCAN+rVV10", "program": "dft", "energy_above_hull_meV_per_atom": 32, "magnetic_order": "none"}, "notes_on_the_results": {"notes": ["Every transition is moved up by 0.50 eV, which makes the least direct gap 1.73 eV, as in HSE06. The band gap in HSE06 is 1.47 eV, and without phonons nothing is absorbed between the two.", "The transition across r²SCAN+rVV10's least direct gap, at the zone-boundary point k = (0.5, −0.5, 0.5), is weak: its Kane energy 2|p|²/m is 0.08 eV, as a mean over polarisations. The first transition at that point whose mean Kane energy is 1 eV or more lies 1.15 eV higher.", "Direct absorption that is under 1 per μm, but can still matter in a thick piece, begins at the least direct gap of 1.73 eV.", "The polarisations' onsets lie close together: their spread, from where one reaches 1 per μm to where all do, is 0.07 eV.", "Up to 9 eV, the mean ε₂, smoothed, has peaks of 3.2 at 2.9 eV, 8.0 at 3.8 eV, 8.3 at 6.0 eV and 7.9 at 6.8 eV.", "Light of 589 nm lies above the direct gap, so the index there is the real part of a complex one, which we haven't tested and which can change fast with the wavelength. The mean index rises by 0.3735 from 656 to 486 nm, for an Abbe number of 5.0, which doesn't count, since the crystal absorbs at or near those wavelengths.", "Sunlight (AM1.5G) offers 30.1 mA/cm² above the band gap of 1.47 eV, of which a film 500 nm thick on a mirror, with no reflection at its front, absorbs 8.9 by direct transitions. With only the radiative loss of a perfect absorber with that gap, a film's efficiency would be 9.3%.", "Spin–orbit coupling, which is left out, narrows the band gap by 0.05 eV, but hardly changes the least direct one.", "The remaining notes are on the crystal's structure and ground state.", "At its size, the gap in r²SCAN+rVV10 is typically 20 to 40% too narrow, by our tests, and can be under half the real one."]}, "run_times": {"this_property": ["HSE06 single point with band energies (8 atoms, 4×4×4 k-mesh, bands at 2 k-points): 42 s on 16 vCPUs (AMD EPYC).", "r²SCAN+rVV10 single point with independent-particle optics, 2 runs (8 atoms, 180 k-points): 27 s (1 k-point for the optics, 18 empty bands) and 2.8 min (44 empty bands) on 16 vCPUs (AMD EPYC).", "Together these used 62 vCPU-minutes."]}}